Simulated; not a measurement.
{"formula": "Ti5TaIr2", "space_group": "P-4m2", "property": "electric field gradients and quadrupole couplings", "method": {"name": "r²SCAN", "program": "dft", "known_error": "These runs use the DFT code's usual PAW data, as the ground state did."}, "notes": ["The gradients are for atoms at rest. Vzz is the tensor's principal value of largest size. A coupling is the size of eQVzz/h, for the isotope's tabulated quadrupole moment Q (Stone, IAEA, INDC(NDS)-0833, 2021). A site's number counts its element's sites in the structure's order.", "Spin–orbit coupling is left out, which can move the gradients at and beside Ta and Ir. In our tests it moved some heavy elements' by next to nothing, and Bi's in Bi₂Se₃ by over half.", "The gradients are those of the magnetic state, whose order, uneven filling of the orbitals or slight distortion can give a site a gradient or an asymmetry that the structure's symmetry forbids. Where it makes a site's atoms differ, the largest is given. An NQR line leaves out the hyperfine field of that order, which would split it."], "caution": "Some of these results are doubtful; see the notes after them.", "structure": {"cell": {"a": 5.029, "c": 5.01}, "sites": [["Ti", "1a", 0, 0, 0], ["Ti", "4k", 0.2496, 0.5, 0.2467], ["Ta", "1d", 0, 0, 0.5], ["Ir", "2g", 0, 0.5, 0.746]], "relaxed_in": "r²SCAN", "starting_structure": "a calculated one from the Open Quantum Materials Database"}, "values": {"sites": {"Ti1": {"Vzz_1e21_V_per_m2": 2.84, "asymmetry": 0.0, "isotope": "49Ti", "quadrupole_coupling_size_MHz": 17.0, "highest_NQR_line_MHz": 3.64}, "Ti2": {"Vzz_1e21_V_per_m2": 5.41, "asymmetry": 0.11, "isotope": "49Ti", "quadrupole_coupling_size_MHz": 32.3, "highest_NQR_line_MHz": 6.92}, "Ta": {"Vzz_1e21_V_per_m2": 40.1, "asymmetry": 0.0, "isotope": "181Ta", "quadrupole_coupling_size_MHz": 3075, "highest_NQR_line_MHz": 659}, "Ir": {"Vzz_1e21_V_per_m2": -4.52, "asymmetry": 0.25, "Vzz_axis": "at right angles to c", "isotope": "191Ir", "quadrupole_coupling_size_MHz": 89.1, "highest_NQR_line_MHz": 45.0}}}, "ground_state": {"method": "r²SCAN", "program": "dft", "energy_above_hull_meV_per_atom": 0, "magnetic_order": "antiferromagnetic", "kind_of_order_is_decided_in_this_method": false}, "notes_on_the_results": {"notes": ["By Löwdin's projections in the DFT code, Ir's d orbitals hold 7.93 electrons, and dxy + dx²−y² − (dxz + dyz)/2 − dz² is +0.02, with z along the axis of Vzz. These counts move charge from anions to cations, so they compare only between sites with like neighbours, and to about 0.03 electron. A positive imbalance makes Vzz more positive, but uneven p orbitals, which aren't counted, often outweigh it.", "The gradient at Ir is less sure than the known error says.", "At Ti1, Ti2 and Ta, a coarser mesh of k-points may change the gradient by up to a quarter, or by 0.04 × 10²¹ V/m² where it is small.", "The remaining notes are on the crystal's structure and ground state.", "The magnetic order is undecided, since the lowest states are too close to rank with confidence. DFT often gives a metal weak moments that the real one lacks, so this one's may not be real."]}, "run_times": {"this_property": ["r²SCAN single point with electric field gradients (16 atoms, 810 k-points, spin-polarised): 4.0 min on 16 vCPUs (Intel Xeon).", "r²SCAN single point with electric field gradients on a coarser k-mesh as a check (16 atoms, 384 k-points, spin-polarised): 3.7 min on 4 vCPUs (Intel Xeon).", "r²SCAN single point (16 atoms, 384 k-points, spin-polarised): 88 s on 16 vCPUs (AMD EPYC).", "Together these used 1.7 vCPU-hours."]}}